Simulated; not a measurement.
{"formula": "InSbF6", "space_group": "C2/m", "property": "lattice thermal conductivity", "of": {"temperature_K": 300}, "method": {"name": "harmonic phonons by finite displacements in r²SCAN", "program": "Our DFT code for the forces and phonopy 4.13 for the interpolation, with our own scripts for the force constants and sums", "known_error": "In our tests of r²SCAN, 11 of 136 crystals with a measured structure had an imaginary mode, and in 7 crystals whose lowest mode was at 20i to 73i cm⁻¹, VASP's lay within 9 cm⁻¹ of it."}, "notes": ["Wavevectors q are in the reciprocal axes of the conventional cell.", "The values leave out spin–orbit coupling.", "The remaining notes are on the crystal's structure and ground state.", "The gap of a halide in r²SCAN is typically 25 to 35% too narrow, by our tests."], "caution": "Some of these results are doubtful; see the notes after them.", "structure": {"cell": {"a": 10.027, "b": 6.043, "c": 5.787, "beta": 125.07}, "sites": [["In", "2a", 0, 0, 0], ["Sb", "2d", 0, 0.5, 0.5], ["F", "4i", 0.243, 0, 0.1372], ["F", "8j", 0.0526, 0.2437, 0.2955]], "relaxed_in": "r²SCAN", "starting_structure": "a calculated one from the Alexandria database"}, "values": {"conductivity_W_per_m_K": null}, "ground_state": {"method": "r²SCAN", "program": "our DFT code", "energy_above_hull_meV_per_atom": 97, "magnetic_order": "none"}, "notes_on_the_results": {"notes": ["No conductivity was calculated, since the Boltzmann equation needs every phonon to be real.", "There are imaginary modes at 6 of the 6 wavevectors that were calculated. The lowest calculated mode is 85i cm⁻¹ at q = (1, 0, 1/2). It has 99% of its kinetic energy on F. F moves furthest. So the crystal would distort at 0 K, unless zero-point motion prevents it. Heat can make such a structure stable, which harmonic phonons can't show."]}, "run_times": {"this_property": ["Our DFT code, r²SCAN single point, 69 runs: from 11 s (8 atoms, 128 k-points) to 29 s (16 atoms, 64 k-points) on 4 vCPUs (AMD EPYC), summing to 27 min.", "Our DFT code, r²SCAN DFPT permittivity and Born charges with their ground state (8 atoms, 4×4×4 k-mesh, further k-points of its own for the field's response): 10 s on 16 vCPUs (AMD EPYC).", "phonopy, phonon spectrum and thermal properties from given force constants (8 atoms): 2 s on 4 vCPUs (Intel Xeon).", "phonopy, phonon density of states from given force constants (8 atoms): 2 s on 4 vCPUs (Intel Xeon).", "Together these used 1.8 vCPU-hours."]}}